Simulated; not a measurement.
{"what": "Modifying a surface, as before an etch: N replaced by 2 O, on bare VN(100)", "coverage": "6 exchanges in the cell, which is 9.0 per nm², or 3/4 for each (1×1) cell of the unreconstructed face", "series": "The coverage changes, through 1, 2, 4, 6 and 8 in the cell.", "method": "Plane-wave PAW DFT in our DFT code, with a smooth cutoff centred on 570 eV, a shifted 4×4 mesh, a dipole correction, and Gaussian smearing of 0.2 eV, extrapolated to zero. Slabs and gases were relaxed in r²SCAN+rVV10. RPBE and rev-vdW-DF2 are single points on the r²SCAN+rVV10 structures and lattice, and of those only rev-vdW-DF2 has dispersion. The cell keeps the untreated lattice, so a modified layer can be strained. Energies have no zero-point, thermal or spin–orbit terms, and none is a barrier. Each slab's energy had a search for lower electronic states, spin-polarised ones included. Each gas is the lowest of a few shapes, in each functional's own lowest spin, which needn't be the measured ground state.", "starting_surface": "V₃₂N₃₂, over 67.0 Å². The slab was cut from the bulk crystal, with 4 atomic layers. The lowest 2 are held at the bulk's places.", "search": "Basin hopping with short anneals, on the learned potentials PET-MAD-XS and PET-MAD-S (1.6), which have no spin, tried 13,245 structures, with the added atoms on the surface, in its bonds and beneath it. From the lowest, 200 more were tried on another learned potential. The lowest structures on like materials and at a neighbouring coverage (after a further search) were also tried here, first on a learned potential. The surface's own atoms could move, but none was added or lost beyond the exchange, which fixes only the net composition. A structure didn't count if a molecule had come off, if two like added atoms had bonded, if one lay among the held atoms, or if it stood over 6 Å above the starting top. DFT calculated 20 of them and relaxed 10, with PET-MAD-S choosing the optimiser's steps. The lowest in this cell needn't be the real surface's form, nor one that it can reach.", "known_errors": "This surface's values haven't been checked against measurements. On elemental metals, r²SCAN+rVV10 overbound 14 measured adatoms by a mean 12% of their bonds (0.41 eV), and RPBE erred by 5%. Against nine measured enthalpies of reactions among main-group gases, the bare electronic energies were off by a mean 2% (0.16 eV) in r²SCAN+rVV10, 8% in RPBE, 5% in rev-vdW-DF2 and 2% in HSE06. Against four of tungsten's fluorides, which also lack spin–orbit coupling, r²SCAN+rVV10 overbound by a mean 7% (0.9 eV). Removal energies haven't been checked against measurements, and aren't etch rates. They can jump by several eV between coverages, with how well the hole heals. Of about 1,600 whose remaining atoms another calculation also reached, a fifth were over 10% lower with the rest in its lowest known form. RPBE's removal energies can be far below the others'. In one test each on Si, TiN and HfO₂, relaxing the slabs in RPBE at its own volume raised them by 1, 5 and 19% (up to 0.65 eV), which closed under a fifth of that difference. A second search, twice as hard and from another seed, ended over 0.05 eV a cell above or below the first in 3 of 78 plain overlayers, and in 33 of 76 rebuilt layers. Those 33 differed by a median 3% of the mean reaction energy (0.04 eV), and four by over 10%. On the same structures and one k-point, VASP differed from our DFT code by a mean 0.7% in both 173 reaction energies (0.01 eV) and 100 removal energies (0.03 eV). Lower structures can still have been missed. A rebuilt layer's shift of levels depends on the structure that its search ended in, which all the methods share. In 76 such layers a second search moved it by a mean 22% (0.24 eV) in r²SCAN+rVV10, and by up to 2 eV, with a change of sign. It moved 78 plain overlayers' shifts by a mean 4%, and seven of those by 0.05 to 0.5 eV. ", "doubts": ["Some of these results are doubtful; see the notes after them."], "lowest_structure_in_r²SCAN+rVV10": "Back bonds broken in the cell, besides those of the atoms that were exchanged: 6. Added atoms that lie beneath a neighbour: 4. Atoms other than H, N, O, S and halogens that lie over 1.2 Å from the starting places that they best match: 4 V (up to 2.7 Å; 2 lifted by over 1.5 Å, and at most 1.9).", "reaction_energies_eV (negative is downhill)": [{"reaction": "N(surface) + 2 H₂O(g) → 2 O(surface) + NH₃(g) + 1/2 H₂(g)", "mean_from_the_starting_surface": {"r²SCAN+rVV10": -1.69, "RPBE": -1.05, "rev-vdW-DF2": -1.22}, "methods_on_its_sign": "they agree", "mean_from_4_to_6_in_the_cell": {"r²SCAN+rVV10": -2.01, "RPBE": -1.58, "rev-vdW-DF2": -1.77}}, {"reaction": "N(surface) + O₂(g) → 2 O(surface) + 1/2 N₂(g)", "mean_from_the_starting_surface": {"r²SCAN+rVV10": -5.66, "RPBE": -4.97, "rev-vdW-DF2": -5.22}, "methods_on_its_sign": "they agree"}], "taking_off_an_atom": {"about": "The energy to take one atom of the surface into the gas, alone or with ligands from within 5 Å. PET-MAD-S ranked up to 12 unlike atoms that have enough within that reach, mostly with only their own and the nearest others, and DFT relaxed what the easiest of those left behind. That had no further search, so each value is an upper bound on its reaction's energy in this cell. A lone atom was taken from a modified site. Bonds and moves are net changes, since a like atom can drop into the hole. Only these products were tried.", "from_this_surface": [{"leaves_as": "V(g)", "its_unpaired_electrons_in_r²SCAN+rVV10": 5, "energy_eV": {"r²SCAN+rVV10": 7.03, "RPBE": 6.04, "rev-vdW-DF2": 7.36}, "methods_on_the_sign": "they agree", "bonds_cut": {"V–N": 1, "V–O": 4}, "atoms_tried": 4, "largest_move_of_the_rest_Å": 0.32, "doubts": ["Some of these results are doubtful; see the notes after them."], "notes_on_the_results": {"doubts": ["In r²SCAN+rVV10 the program warned of: unconfirmed state.", "In RPBE the program warned of: unconfirmed state.", "In rev-vdW-DF2 the program warned of: unconfirmed state."]}}, {"leaves_as": "VO₂(g)", "its_unpaired_electrons_in_r²SCAN+rVV10": 1, "energy_eV": {"r²SCAN+rVV10": 7.2, "RPBE": 4.64, "rev-vdW-DF2": 6.11}, "methods_on_the_sign": "they agree", "bonds_cut": {"V–O": 4}, "its_ligands": "It had 2 of its 2 ligands already.", "atoms_tried": 4, "largest_move_of_the_rest_Å": 0.34, "doubts": ["Some of these results are doubtful; see the notes after them."], "notes_on_the_results": {"doubts": ["In r²SCAN+rVV10 the program warned of: unconfirmed state.", "In RPBE the program warned of: unconfirmed state."]}}, {"leaves_as": "NO(g)", "its_unpaired_electrons_in_r²SCAN+rVV10": 1, "energy_eV": {"r²SCAN+rVV10": 8.12, "RPBE": 5.77, "rev-vdW-DF2": 7.04}, "methods_on_the_sign": "they agree", "bonds_cut": {"V–N": 6, "V–O": 3}, "its_ligands": "It had none of its 1 ligand, and took 1 from other atoms.", "atoms_tried": 2, "largest_move_of_the_rest_Å": 0.27, "doubts": ["Some of these results are doubtful; see the notes after them."], "notes_on_the_results": {"doubts": ["In r²SCAN+rVV10 the program warned of: unconfirmed state.", "In RPBE the program warned of: unconfirmed state.", "In rev-vdW-DF2 the program warned of: unconfirmed state."]}}], "from_the_starting_surface": [{"leaves_as": "V(g)", "its_unpaired_electrons_in_r²SCAN+rVV10": 5, "energy_eV": {"r²SCAN+rVV10": 7.63, "RPBE": 6.79, "rev-vdW-DF2": 8.02}, "methods_on_the_sign": "they agree", "bonds_cut": {"V–N": 5}, "atoms_tried": 1, "largest_move_of_the_rest_Å": 0.19, "doubts": ["Some of these results are doubtful; see the notes after them."], "with_the_rest_in_its_lowest_known_form": {"about": "Another calculation reached a lower structure of the remaining atoms, by taking VBr₄ off the surface with added Br (4 in the cell). Getting there from this one may take several hops, which weren't calculated, or only another order of the spins.", "energy_eV": {"r²SCAN+rVV10": 7.47, "RPBE": 6.84, "rev-vdW-DF2": 8.05}, "doubts": ["Some of these results are doubtful; see the notes after them."], "notes_on_the_results": {"doubts": ["It's magnetic in r²SCAN+rVV10 (34.9 μB over all atoms) but hardly or not at all in rev-vdW-DF2, so that may be r²SCAN's known excess of magnetism.", "In r²SCAN+rVV10 the program warned of: unconfirmed state.", "In RPBE the program warned of: unconfirmed state.", "In rev-vdW-DF2 the program warned of: unconfirmed state."]}}, "notes_on_the_results": {"doubts": ["It's magnetic in r²SCAN+rVV10 (34.2 μB over all atoms) but hardly or not at all in rev-vdW-DF2, so that may be r²SCAN's known excess of magnetism.", "In r²SCAN+rVV10 the program warned of: unconfirmed state.", "In RPBE the program warned of: unconfirmed state.", "In rev-vdW-DF2 the program warned of: unconfirmed state."]}}]}, "the_modified_layer": {"about": "All in r²SCAN+rVV10, as means over each group. For the surface's own atoms, two numbers are the values before and after the modification. Bonds are judged by distance. A back bond joins two of the starting surface's atoms, other than H and terminal groups, and counts as broken once it's 25% longer or another atom has gone into it. ICOHP (more negative for a stronger covalent bond, and not a bond energy) and the bond order ICOBI come from our DFT code's own, still provisional projection, and compare only between bonds of the same elements. Bader's charges are left out where their basins are in doubt. Löwdin's depend on the projection, and show only trends.", "added_atoms": [{"atoms": "4 O, bonded to 3 V", "height_over_those_Å": 0.75, "Bader_charge_e": -1.15, "Löwdin_charge_e": -0.71, "O–V": {"length_Å": 1.941, "range_Å": [1.89, 2.02], "ICOHP_eV": -3.9, "ICOBI": 0.58}}, {"atoms": "4 O, bonded to 4 V, with at least one of those over 0.6 Å above it", "height_over_those_Å": 0.26, "Bader_charge_e": -1.28, "Löwdin_charge_e": -0.81, "O–V": {"length_Å": 2.025, "range_Å": [1.91, 2.08], "ICOHP_eV": -3.15, "ICOBI": 0.42}}, {"atoms": "4 O, bonded to 2 V", "height_over_those_Å": 0.62, "Bader_charge_e": -1.04, "Löwdin_charge_e": -0.65, "O–V": {"length_Å": 1.798, "range_Å": [1.72, 1.87], "ICOHP_eV": -5.81, "ICOBI": 0.92}}], "lowest_and_highest_added_atom_over_the_starting_top_Å": [-0.16, 1.99], "mean_distance_to_the_nearest_like_added_atom_Å": {"O": 2.66}, "the_surface's_atoms": [{"atoms": "6 V, bonded to 1 O of the added atoms", "rise_Å": 0.0, "Bader_charge_e": [1.63, 1.75], "change_of_Löwdin_charge_e": 0.12, "size_of_the_Hirshfeld_moment_μB": [1.18, 1.16], "back_bonds_an_atom": {"before": 6.0, "kept": 5.0, "lost_in_the_exchange": 1.0}, "kept_back_bonds": {"to": "N", "length_Å": [2.067, 2.068], "ICOHP_eV": [-3.07, -3.22], "ICOBI": [0.413, 0.466]}}, {"atoms": "2 V, bonded to 3 O of the added atoms", "rise_Å": 0.12, "Bader_charge_e": [1.69, 1.76], "change_of_Löwdin_charge_e": 0.07, "size_of_the_Hirshfeld_moment_μB": [1.04, 1.41], "back_bonds_an_atom": {"before": 5.0, "kept": 3.0, "lost_in_the_exchange": 2.0}, "kept_back_bonds": {"to": "N", "length_Å": [2.029, 2.05], "ICOHP_eV": [-3.48, -3.15], "ICOBI": [0.561, 0.463]}}, {"atoms": "4 V, bonded to 4 O of the added atoms", "rise_Å": 0.63, "Bader_charge_e": [1.7, 1.95], "change_of_Löwdin_charge_e": 0.29, "size_of_the_Hirshfeld_moment_μB": [0.94, 1.28], "back_bonds_an_atom": {"before": 5.0, "kept": 0.5, "broken": 1.0, "lost_in_the_exchange": 3.5}, "kept_back_bonds": {"to": "N", "length_Å": [1.975, 1.955], "ICOHP_eV": [-3.63, -3.93], "ICOBI": [0.609, 0.66]}}, {"atoms": "2 lifted V, bonded to 4 O of the added atoms", "rise_Å": 1.89, "Bader_charge_e": [1.71, 2.05], "change_of_Löwdin_charge_e": 0.29, "size_of_the_Hirshfeld_moment_μB": [0.93, 0.79], "back_bonds_an_atom": {"before": 5.0, "kept": 1.0, "broken": 1.0, "lost_in_the_exchange": 3.0}, "kept_back_bonds": {"to": "N", "length_Å": [2.057, 1.765], "ICOHP_eV": [-3.4, -6.5], "ICOBI": [0.545, 1.197]}}], "broken_back_bonds_in_the_cell": 6, "the_cell's_net_and_summed_absolute_moments_μB": {"before": [5.45, 36.8], "after": [-1.02, 38.0]}}, "levels_eV": {"work_function_before_and_after": {"r²SCAN+rVV10": [3.64, 5.04], "RPBE": [3.5, 4.54], "rev-vdW-DF2": [4.04, 4.95]}, "its_change": {"r²SCAN+rVV10": 1.39, "RPBE": 1.04, "rev-vdW-DF2": 0.91}}, "other_structures": {"others_that_r²SCAN+rVV10_relaxed_to_within_0.01_to_0.2_eV_a_cell": 4, "some_with_other_sites_or_bonds (which needn't be the next lowest)": [{"r²SCAN+rVV10_energy_above_this_one_eV_a_cell": 2.8, "added_atoms": "2 O bonded to 1 V; 2 O bonded to 2 V; 2 O bonded to 3 V; 2 O bonded to 4 V; 2 O bonded to 5 V; 1 O bonded to 2 V, with at least one of those over 0.6 Å above it; 1 O bonded to 3 V, with at least one of those over 0.6 Å above it. Broken bonds of the surface's own: 1."}]}, "structure": {"about": "Relaxed in r²SCAN+rVV10, in Cartesian Å, and without its 32 deepest atoms.", "cell": [[8.183, 0.0, 0.0], [0.0, 8.183, 0.0], [0.0, 0.0, 26.0]], "added": ["O 8.03 8.02 10.33", "O 4.26 4.24 10.33", "O 1.88 5.99 10.33", "O 6.29 2.21 10.33", "O 6.30 5.97 10.20", "O 8.02 4.26 10.20", "O 0.09 2.06 8.27", "O 6.05 8.17 8.27", "O 4.10 6.23 8.27", "O 2.04 4.00 8.27", "O 4.01 1.97 8.19", "O 2.13 0.08 8.18"], "others": ["V 6.08 4.04 9.99", "V 0.05 6.19 9.99", "V 3.07 5.11 9.43", "V 7.16 1.02 9.43", "V 6.17 6.10 8.27", "V 8.15 4.13 8.27", "N 0.01 6.15 8.22", "N 6.13 4.08 8.22", "V 4.01 0.08 8.13", "V 2.12 1.97 8.12", "V 0.02 6.16 6.30", "V 6.12 4.07 6.30", "V 4.06 6.08 6.20", "V 8.12 2.01 6.20", "V 6.20 0.03 6.20", "V 2.08 4.16 6.20", "V 4.18 2.13 6.19", "V 1.96 8.09 6.18", "N 2.05 2.04 6.17", "N 4.09 0.00 6.17", "N 6.13 6.14 6.17", "N 0.00 4.09 6.17", "N 6.14 2.05 6.16", "N 2.04 6.14 6.16", "N 8.18 8.18 6.15", "N 4.10 4.09 6.15"]}, "notes_on_the_results": {"doubts": ["In r²SCAN+rVV10 the program warned of: unconfirmed state.", "In RPBE the program warned of: unconfirmed state.", "In rev-vdW-DF2 the program warned of: unconfirmed state.", "Of the starting surface: It's magnetic in r²SCAN+rVV10 (36.8 μB over all atoms) but hardly or not at all in rev-vdW-DF2, so that may be r²SCAN's known excess of magnetism.", "Of the starting surface: In r²SCAN+rVV10 the program warned of: unconfirmed state.", "Of the starting surface: In RPBE the program warned of: unconfirmed state.", "Of the starting surface: In rev-vdW-DF2 the program warned of: unconfirmed state."]}, "run_times": ["r²SCAN+rVV10 relaxation of the starting surface in our DFT code, with other functionals' single points (64 atoms): 5,488 s on 16 vCPUs (AMD EPYC).", "r²SCAN+rVV10 relaxations of a gas in our DFT code, with other functionals' single points, 8 runs (1 to 4 atoms): 29 to 1,033 s each on 8 vCPUs (AMD EPYC, AMD EPYC 9755).", "relaxations with the treatment undone, on the learned potential PET-MAD-S (1.6): 60 s on 32 vCPUs (Intel Xeon 6975P-C).", "r²SCAN+rVV10 relaxations of the surfaces that products leave behind, in our DFT code, with other functionals' single points, 2 runs (63 to 69 atoms): 2,286 to 14,993 s each on 32 vCPUs (AMD EPYC, Intel Xeon 6975P-C).", "basin hopping on the learned potentials PET-MAD-XS and PET-MAD-S (1.6), 3 runs (70 atoms): 1,332 to 1,793 s each on 16 vCPUs (AMD EPYC, Intel Xeon).", "random changes to structures, with no calculation: 11 s on 4 vCPUs (AMD EPYC).", "relaxations with a learned potential, and not DFT, 3 runs (70 atoms): 1 to 13 s each on one shared H100.", "r²SCAN+rVV10 relaxations of a coverage's candidates in our DFT code, with other functionals' single points (70 atoms): 11,014 s on 32 vCPUs (AMD EPYC)."]}